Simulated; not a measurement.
{"formula": "C6H6AgN3O5", "space_group": "P-1", "property": "Bader charges", "method": {"name": "r²SCAN+rVV10, with Bader's analysis of the density", "program": "our DFT code", "known_error": "In our tests on over 100 crystals, our DFT code's and VASP's mean charges of an element differed by 0.01 e in the median, and by about 0.3 e at most, in perchlorates, where our DFT code's match a calculation with all the electrons."}, "notes": ["Sites are numbered by element in the order of the structure's list, and are given only where an element's atoms differ by 0.05 e or more.", "A Bader charge is not an oxidation state: in a salt it's usually smaller, and in an alloy it also counts how the atoms share the space.", "Our own script averages the atoms' charges, and gives any maximum of the density on a bond between two like atoms of a non-metal or metalloid to those atoms.", "The remaining notes are on the crystal's structure and ground state.", "r²SCAN+rVV10 puts Cu's and Ag's filled d levels too high, so such a compound's gap is typically 0.6 to 1.1 eV too narrow, and can close."], "values": {"mean_charges_e": {"Ag": 0.69, "C": 0.55, "O": -0.83, "N": -0.6, "H": 0.33}, "charges_of_unlike_sites_e": {"C1": 0.44, "C2": 0.04, "C3": 1.11, "C4": -0.03, "C5": 0.02, "C6": 1.73, "O1": -0.58, "O2": -1.23, "O3": -1.22, "O4": -0.61, "O5": -0.54, "N1": -1.37, "N2": -1.31, "N3": 0.89, "H1": 0.12, "H2": 0.54, "H3": 0.5, "H4": 0.18, "H5": 0.52, "H6": 0.1}, "mean_basin_volumes_Å3": {"Ag": 19.1, "C": 8.1, "O": 14.6, "N": 11.4, "H": 3.8}}, "structure": {"cell": {"a": 3.407, "b": 10.457, "c": 11.298, "alpha": 80.94, "beta": 86.51, "gamma": 85.05}, "sites": [["Ag", "2i", 0.0217, 0.415, 0.1082], ["C", "2i", 0.0357, 0.0238, 0.7062], ["C", "2i", 0.0888, 1.004, 0.1758], ["C", "2i", 0.2065, 0.7525, 0.3053], ["C", "2i", 0.2717, 0.9019, 0.1216], ["C", "2i", 0.3393, 0.7775, 0.1828], ["C", "2i", 0.4467, 0.3241, 0.8814], ["O", "2i", 0.1155, 0.3638, 0.3787], ["O", "2i", 0.3384, 0.2885, 0.989], ["O", "2i", 0.3862, 0.4366, 0.8217], ["O", "2i", 0.4294, 0.1762, 0.4378], ["O", "2i", 0.4552, 0.26, 0.2497], ["N", "2i", 0.0208, 0.8545, 0.3536], ["N", "2i", 0.2497, 0.6394, 0.3768], ["N", "2i", 0.3328, 0.2677, 0.3547], ["H", "2i", 0.0469, 0.1021, 0.1284], ["H", "2i", 0.1051, 0.1641, 0.5599], ["H", "2i", 0.1216, 0.63, 0.4612], ["H", "2i", 0.1908, 0.9535, 0.6557], ["H", "2i", 0.3505, 0.5608, 0.3383], ["H", "2i", 0.3689, 0.9161, 0.0279]], "relaxed_in": "r²SCAN+rVV10", "starting_structure": "a measured one from the Crystallography Open Database"}, "ground_state": {"method": "r²SCAN+rVV10", "program": "our DFT code", "energy_above_hull_meV_per_atom": 344, "magnetic_order": "none"}, "run_times": {"this_property": ["Our DFT code, r²SCAN+rVV10 single point with Bader charges (42 atoms, 108 k-points): 32 s on 16 vCPUs (AMD EPYC)."]}}